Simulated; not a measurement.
{"formula": "Mg3CoNi2", "space_group": "Fd-3m", "property": "magnetic ground state among collinear orders", "method": {"name": "r²SCAN", "program": "dft", "known_error": "On metals of V to Ni other than oxides and halides in our tests, it told rightly whether a magnet has a net moment or is an antiferromagnet in 82 of 96, made strong magnets' net moments 14% too large on average, and gave moments to 13 of 22 that have no magnetic order. Its competing phases and elements may have used any of our builds. Put on one zero, their energies agreed within 0.13 meV per atom in nine of ten, but about one magnetic run in fifty ended in another state."}, "notes": ["The moments are spins alone, and a site's is that within a sphere whose radius is about 0.4 of its atom's shortest bond.", "Moments that are too large can reverse the polarisation's sign, as they do in iron.", "r²SCAN puts the magnetic metals Cr, Fe and Co too low in energy beside many of their compounds, so one that has been made can seem unstable, most of all where that element is among its competing phases.", "In our tests r²SCAN made most magnetic metals' net moments too large, a few by over half. A weak moment can be several times too large, and even a large one may not be real."], "caution": "Some of these results are doubtful; see the notes after them.", "structure": {"origin_choice": 2, "cell": {"a": 11.299}, "sites": [["Mg", "48f", 0.4246, 0.125, 0.125], ["Co", "16c", 0, 0, 0], ["Ni", "32e", 0.2032, 0.2032, 0.2032]], "relaxed_in": "r²SCAN", "starting_structure": "a guess, made by putting other elements into another crystal's structure, and relaxing or resizing it with learned potentials"}, "values": {"magnetic_order": "ferromagnetic", "kind_of_order_is_decided_in_this_method": true, "net_moment_μB_per_formula_unit": 2.37, "magnetisation_T": 0.31, "site_moments_μB": {"Co": 1.86, "Ni": 0.42}, "spin_polarisation_at_fermi_level_percent": -30, "list_of_orders": [{"order": "parallel spins", "energy_meV_per_magnetic_atom": 0}, {"order": "parallel spins with another filling of the orbitals", "energy_meV_per_magnetic_atom": 16.2}, {"order": "spins opposed in 1/4 of the Co–Co pairs at 4.00 Å and half at 6.91 Å", "energy_meV_per_magnetic_atom": 33}, {"order": "spins opposed in 1/3 of the Co–Co pairs at 4.00 Å and half at 6.91 Å", "energy_meV_per_magnetic_atom": 38}]}, "ground_state": {"method": "r²SCAN", "program": "dft", "energy_above_hull_meV_per_atom": 27}, "notes_on_the_results": {"notes": ["By their coarse meshes of k-points, the list's energies can be several meV off.", "The polarisation is averaged over about 0.1 eV, and is negative since it favours the minority spin.", "This is the lowest state found from ten collinear starts. The list's distances and energies, per Co, are from rougher runs with fewer k-points, on the structure relaxed from parallel spins. With the two compared states relaxed and with the full k-points, the best other state (spins opposed in 1/3 of the pairs at 4.00 Å and half at 6.91 Å) lies 19.3 meV per Co higher. The list leaves out further states, from +50 up.", "In its magnetic order, a distortion strains the crystal by up to 0.4% and shifts atoms by up to 0.03 Å, which is averaged out in the structure that is given.", "The search for the ground state has two passes, and its times and messages cover both. That descent is used where it ends clearly lower. The competing phases had no such descent, so a magnetic one may have a lower state too, which would raise the crystal against it. Other runs, those with parallel spins too, may have ended in higher fillings of the orbitals with no warning, so the differences between the magnetic orders can be off either way.", "The filling of the orbitals can lower the symmetry, and so split sites and k-points that would be equivalent. The space group, polarity and names of k-points here are those of the structure with any slight distortion averaged out. To within 0.01 Å, the relaxed atoms themselves have the space group I4_1/amd."]}}